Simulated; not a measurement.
{"material": "amorphous B₇₅C₂₅ at 2.487 g/cm³", "family": "covalent amorphous films", "design": {"base": "B", "second": "C", "second_percent": 25, "third": null, "third_percent": 0, "fourth": null, "fourth_percent": 0, "packing": 93}, "nominal_atomic_percent": {"B": 75.0, "C": 25.0}, "method": "One cell of this glass, which learned potentials quenched from the melt and DFT then relaxed. One cell's values scatter about the glass's. Springs hindered gas molecules from forming while it was hot, and where there is Si they also hinder any O from bonding to C or H. The density is an input. So fast a quench leaves far more dangling bonds than a real film has, and the composition may really crystallise or unmix. VASP then calculated the cells in r²SCAN+rVV10 at one k-point, without spin. A cell counts as relaxed if no force is over 0.15 eV/Å. A learned potential proposes how the ions follow a strain or a field, and directions in which it slides are pinned. That can leave one cell's modulus a fifth too high. The moduli are Voigt's averages, an upper bound. Neighbours are counted within 0.4 Å of the sum of their covalent radii but not across four-membered rings, and their means are over the atoms other than hydrogen. The mean bond length averages each kind of bond's median, and leaves out bonds to hydrogen. The formation energy is from the elements' crystals and molecules, whose runs had their own cutoff and k-meshes, with no correction. The electrons' responses are plain r²SCAN's. The spectrum is of independent electrons on a finer mesh, with the empty bands raised by HSE06's shift. The index is at 633 nm, from ε∞ in a finite field, with that spectrum's dispersion. A defect's absorption can pull a cell's index below √ε∞.", "check_against_measurements": {"summary": "Against measurements on deposited films, at their measured densities, this method's mean error, and its root-mean-square error in a change, were: Young's modulus 15% high and 31% (9 cases, and 4 with no value); index 31% high and 76% (10 cases, and 7 with no value); dielectric constant κ 4% low and 23% (13 cases, and 1 with no value). Over amorphous materials of all sorts, they were 1% high and 2% for 50 bond lengths, and 1% high and 13% for 53 coordination numbers. The index did no better than predicting no change. No formation energy or thermal conductivity was compared.", "properties": {"Young's modulus": {"bar": "missed, with an error in a change of 31%, against a bar of 22% and 143% for predicting no change", "least_change_taken_as_resolved": "37%"}, "dielectric constant κ": {"bar": "missed, with an error in a change of 23%, against a bar of 15% and 40% for predicting no change", "least_change_taken_as_resolved": "27%"}, "mean bond length": {"bar": "missed, with an error in a change of 2.7% among films, against a bar of 2% and 22% for predicting no change", "least_change_taken_as_resolved": "4%"}, "mean coordination number": {"bar": "missed, with an error in a change of 13% (15% among films), against a bar of 10% and 69% for predicting no change", "least_change_taken_as_resolved": "17%"}}, "failed": {"refractive index": "an error in a change of 76%, against a bar of 3.5% and 18% for predicting no change"}}, "atoms_in_the_cell": {"B": 76, "C": 25}, "density_g_per_cm3": 2.487, "youngs_modulus_gpa": 390.484, "mean_coordination": 5.168, "mean_bond_length_angstrom": 1.717, "formation_energy_ev_per_atom": 0.282, "pressure_gpa": 0.946, "bulk_modulus_gpa": 220.833, "shear_modulus_gpa": 161.987, "hse06_gap_between_levels_at_gamma_ev": 0.768, "failures": ["It gave no response to a field. The electrons didn't reach self-consistency."], "structure_from_the_learned_potential": {"cubic_cell_side_angstrom": 9.082, "positions_angstrom": {"B": [[7.977, 4.742, 4.875], [5.641, 2.917, 5.826], [7.333, 7.296, 3.798], [0.104, 2.149, 0.248], [5.299, 7.02, 5.991], [7.165, 0.902, 2.683], [4.345, 2.189, 3.146], [1.139, 7.207, 4.188], [4.781, 8.707, 4.43], [2.479, 7.127, 2.948], [8.371, 8.92, 1.518], [0.878, 6.955, 8.008], [1.004, 5.759, 3.248], [2.906, 3.563, 5.857], [4.214, 0.259, 8.406], [8.878, 0.61, 3.051], [2.676, 8.791, 2.396], [4.052, 8.692, 1.124], [1.842, 3.677, 8.326], [2.036, 4.857, 0.513], [3.787, 2.123, 6.499], [4.583, 6.974, 1.015], [8.079, 7.151, 2.194], [0.465, 3.554, 2.785], [8.181, 4.527, 1.969], [0.669, 8.687, 7.717], [5.662, 8.642, 1.751], [0.363, 4.187, 7.321], [4.677, 3.812, 3.807], [6.387, 2.709, 8.1], [6.689, 7.383, 8.437], [1.967, 4.508, 6.852], [8.728, 5.662, 7.966], [8.248, 0.071, 7.029], [8.104, 1.695, 6.352], [7.933, 3.746, 3.566], [5.652, 3.586, 1.264], [0.767, 5.766, 6.636], [7.157, 0.213, 5.873], [1.229, 0.348, 1.941], [6.771, 0.527, 0.915], [6.095, 8.6, 3.412], [0.194, 5.985, 5.037], [8.78, 2.259, 3.785], [4.957, 1.059, 0.774], [4.028, 3.664, 2.055], [3.129, 8.271, 4.038], [7.072, 7.866, 0.925], [8.471, 3.429, 6.16], [2.868, 3.707, 4.158], [4.097, 6.755, 3.793], [4.41, 4.282, 7.949], [7.541, 8.997, 4.209], [2.346, 6.223, 7.26], [6.3, 7.169, 2.408], [2.172, 6.522, 9.032], [2.722, 1.999, 5.01], [4.087, 4.617, 5.189], [0.425, 4.269, 9.055], [3.485, 0.826, 3.718], [6.463, 9.053, 7.593], [4.588, 1.274, 5.128], [8.875, 8.057, 3.627], [5.079, 7.946, 7.686], [3.518, 6.048, 2.138], [1.69, 1.0, 7.233], [0.06, 1.237, 7.901], [1.382, 8.935, 6.044], [0.451, 0.301, 0.309], [6.054, 5.481, 8.376], [2.284, 2.113, 8.72], [0.584, 5.944, 0.462], [2.915, 7.413, 1.206], [0.584, 2.113, 2.014], [6.822, 2.45, 3.333], [5.457, 8.768, 6.064]], "C": [[1.481, 1.478, 0.884], [6.795, 6.394, 6.201], [4.708, 2.338, 1.607], [1.38, 1.385, 5.617], [6.99, 2.788, 6.635], [5.09, 6.116, 2.554], [5.537, 2.475, 4.295], [2.942, 6.83, 5.987], [0.126, 2.117, 5.303], [7.5, 6.185, 4.957], [2.785, 4.632, 1.886], [2.24, 7.882, 5.324], [5.149, 6.67, 8.67], [3.214, 1.302, 7.753], [5.424, 4.633, 2.655], [2.936, 4.976, 8.21], [1.826, 4.372, 3.116], [8.86, 3.363, 1.142], [4.067, 6.19, 5.28], [4.415, 3.665, 6.499], [6.754, 3.971, 2.427], [8.997, 5.931, 1.941], [5.74, 3.988, 8.805], [6.167, 1.201, 8.661], [7.26, 6.117, 7.54]]}}, "structure_relaxed_by_dft": {"cubic_cell_side_angstrom": 9.082, "positions_angstrom": {"B": [[7.846, 4.652, 4.966], [5.611, 2.902, 5.822], [7.338, 7.282, 3.778], [0.122, 2.107, 0.259], [5.294, 7.091, 5.969], [7.263, 0.895, 2.747], [4.196, 2.271, 3.162], [1.208, 7.167, 4.18], [4.844, 8.659, 4.473], [2.504, 7.138, 2.914], [8.317, 8.919, 1.425], [0.873, 6.981, 8.007], [1.073, 5.77, 3.175], [2.901, 3.556, 5.82], [4.171, 0.238, 8.458], [8.973, 0.513, 2.966], [2.783, 8.797, 2.384], [4.046, 8.665, 1.118], [1.783, 3.687, 8.29], [1.994, 4.857, 0.482], [3.851, 2.141, 6.552], [4.555, 6.926, 1.003], [8.075, 7.153, 2.179], [0.496, 3.524, 2.808], [8.195, 4.505, 1.95], [0.673, 8.709, 7.667], [5.639, 8.612, 1.745], [0.312, 4.213, 7.323], [4.703, 3.807, 3.782], [6.364, 2.686, 8.152], [6.627, 7.378, 8.426], [1.919, 4.491, 6.786], [8.716, 5.683, 7.992], [8.256, 0.131, 7.05], [8.135, 1.744, 6.36], [7.936, 3.782, 3.589], [5.638, 3.601, 1.298], [0.73, 5.81, 6.655], [7.122, 0.257, 5.927], [1.385, 0.461, 2.065], [6.748, 0.544, 0.984], [6.132, 8.594, 3.423], [0.118, 6.19, 5.124], [8.695, 2.234, 3.736], [4.957, 1.017, 0.827], [3.937, 3.607, 1.854], [3.213, 8.235, 4.002], [7.059, 7.853, 0.922], [8.152, 3.697, 6.331], [2.938, 3.714, 4.113], [4.133, 6.726, 3.75], [4.384, 4.309, 7.974], [7.537, 8.944, 4.288], [2.348, 6.218, 7.251], [6.288, 7.17, 2.393], [2.16, 6.541, 9.023], [2.817, 1.967, 5.023], [4.141, 4.608, 5.241], [0.394, 4.307, 9.05], [3.607, 0.809, 3.782], [6.375, 9.081, 7.636], [4.608, 1.258, 5.203], [8.901, 8.034, 3.687], [5.046, 7.947, 7.688], [3.49, 6.029, 2.085], [1.724, 1.035, 7.188], [0.088, 1.293, 7.843], [1.519, 8.899, 6.069], [0.442, 0.306, 0.275], [6.038, 5.469, 8.344], [2.285, 2.141, 8.735], [0.577, 5.968, 0.456], [2.923, 7.394, 1.166], [0.56, 2.064, 2.054], [6.842, 2.471, 3.332], [5.42, 8.844, 6.087]], "C": [[1.474, 1.434, 0.856], [6.81, 6.43, 6.188], [4.612, 2.316, 1.59], [1.439, 1.365, 5.553], [6.913, 2.772, 6.674], [5.093, 6.108, 2.542], [5.52, 2.478, 4.266], [3.004, 6.795, 5.982], [0.127, 1.861, 5.209], [7.534, 6.194, 4.953], [2.772, 4.614, 1.828], [2.31, 7.855, 5.294], [5.126, 6.655, 8.656], [3.227, 1.322, 7.782], [5.448, 4.64, 2.674], [2.899, 4.959, 8.18], [1.857, 4.359, 3.11], [8.894, 3.346, 1.142], [4.105, 6.169, 5.241], [4.408, 3.69, 6.523], [6.764, 3.963, 2.422], [9.026, 5.934, 1.952], [5.724, 3.981, 8.828], [6.176, 1.214, 8.711], [7.245, 6.125, 7.533]]}}, "run_times": ["melt and quenches on learned NEPs in LAMMPS, and an anneal on PET-MAD-S 1.6, 6 runs (99 to 101 atoms): 3,976 to 6,648 s each on 4 vCPUs (AMD EPYC, Intel Xeon).", "r²SCAN+rVV10 relaxation in VASP, 6 runs (99 to 101 atoms): 394 to 711 s each on 16 vCPUs (AMD EPYC, Intel Xeon).", "r²SCAN response to a field in VASP, with no result, 3 runs: 1,580 to 2,939 s each on 16 vCPUs (AMD EPYC, Intel Xeon).", "r²SCAN+rVV10 elastic constants in VASP, 6 runs (99 to 101 atoms): 487 to 1,316 s each on 16 vCPUs (AMD EPYC, Intel Xeon).", "HSE06 levels in VASP, 4 runs (99 to 101 atoms): 51 to 86 s each on 16 vCPUs (AMD EPYC).", "r²SCAN optical spectrum in VASP, 4 runs (99 to 101 atoms): 162 to 529 s each on 16 vCPUs (AMD EPYC, Intel Xeon).", "r²SCAN response to a field in VASP (99 atoms): 614 s on 16 vCPUs (AMD EPYC).", "r²SCAN+rVV10 force constants in VASP (99 atoms): 452 s on 16 vCPUs (Intel Xeon)."]}